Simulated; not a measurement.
{"formula": "RbLi(BH4)2", "space_group": "Cmc2_1", "property": "phonon spectrum", "method": {"name": "harmonic phonons by finite displacements in r²SCAN", "program": "Our DFT code for the forces and phonopy 4.13 for the interpolation, with our own scripts for the force constants and sums", "known_error": "In our tests of r²SCAN, 11 of 136 crystals with a measured structure had an imaginary mode, and in 7 crystals whose lowest mode was at 20i to 73i cm⁻¹, VASP's lay within 9 cm⁻¹ of it."}, "notes": ["The force constants are from frozen waves at 12 distinct wavevectors, on a superlattice that is at least 15 Å across.", "The LO–TO splitting is from Born charges and ε∞ found by perturbation theory in our DFT code with r²SCAN.", "The optical frequencies at Γ are without the shift of the longitudinal modes.", "The zone's boundary is listed only where a wave doubles the cell.", "The dispersion's lines are in the reciprocal axes of the conventional cell, and run from Γ up to the wave that doubles the primitive cell. A point with * is interpolated, which is least sure for the lowest branches, and can make a real mode imaginary. At ζ = 0 the longitudinal modes have their shift for that direction.", "A negative frequency is an imaginary one.", "Wavevectors q are in the reciprocal axes of the conventional cell. After ≡ comes the shortest equivalent one.", "The remaining notes are on the crystal's structure and ground state.", "The gap in r²SCAN is typically 20 to 30% too narrow, by our tests."], "caution": "Some of these results are doubtful; see the notes after them.", "structure": {"cell": {"a": 4.5, "b": 14.2, "c": 7.838}, "sites": [["Rb", "4a", 0, 0.1269, 0], ["Li", "4a", 0, 0.3961, 0.0558], ["B", "4a", 0, 0.1881, 0.5843], ["B", "4a", 0, 0.4845, 0.7778], ["H", "4a", 0, 0.102, 0.5759], ["H", "4a", 0, 0.2218, 0.4412], ["H", "4a", 0, 0.4306, 0.3028], ["H", "4a", 0, 0.4692, 0.6246], ["H", "8b", 0.2191, 0.2133, 0.6648], ["H", "8b", 0.2239, 0.4505, 0.839]], "relaxed_in": "r²SCAN", "starting_structure": "a calculated one from the Materials Cloud three-dimensional crystals database, as copied in the data set Massive Atomic Diversity"}, "values": {"has_imaginary_modes": true, "most_imaginary_frequency_cm-1": -77, "most_imaginary_at": "q = (1, 0, 0) ≡ (0, 1, 0)", "highest_frequency_cm-1": 2473, "optical_frequencies_at_gamma_cm-1": [-69, -59, 60, 64, 65, 95, 118, 118, 138, 139, 153, 160, 178, 182, 193, 197, 207, 226, 249, 272, 292, 296, 297, 298, 318, 322, 329, 355, 363, 366, 409, 469, 495, 1095, 1097, 1124, 1124, 1125, 1127, 1127, 1129, 1134, 1134, 1194, 1202, 1244, 1244, 1254, 1257, 1283, 1283, 1333, 1334, 2354, 2356, 2374, 2374, 2377, 2379, 2387, 2392, 2408, 2416, 2424, 2438, 2439, 2456, 2456, 2457], "highest_longitudinal_frequency_at_gamma_cm-1": 2467, "frequencies_at_zone_boundary_cm-1": {"q = (1, 0, 0) ≡ (0, 1, 0)": [-77, -39, 37, 54, 55, 56, 66, 69, 109, 110, 137, 138, 144, 147, 157, 165, 176, 187, 193, 202, 244, 261, 284, 292, 292, 296, 297, 322, 327, 331, 360, 365, 382, 409, 469, 496, 1095, 1097, 1123, 1125, 1126, 1127, 1129, 1129, 1135, 1136, 1194, 1203, 1244, 1244, 1254, 1257, 1283, 1283, 1333, 1334, 2354, 2357, 2374, 2374, 2377, 2377, 2397, 2397, 2410, 2416, 2431, 2438, 2443, 2456, 2456, 2456], "q = (1, 0, 1/2) ≡ (0, 1, 1/2)": [-64, -64, 43, 43, 57, 57, 75, 75, 112, 112, 133, 133, 150, 150, 170, 170, 192, 192, 196, 196, 222, 222, 294, 294, 294, 294, 316, 316, 327, 327, 372, 372, 388, 388, 483, 483, 1096, 1096, 1125, 1125, 1127, 1127, 1128, 1128, 1134, 1134, 1200, 1200, 1244, 1244, 1256, 1256, 1283, 1283, 1334, 1334, 2355, 2355, 2374, 2374, 2378, 2378, 2391, 2391, 2417, 2417, 2436, 2436, 2450, 2450, 2456, 2456], "q = (0, 0, 1/2)": [-60, -60, 44, 44, 53, 53, 59, 59, 120, 120, 138, 138, 143, 143, 159, 159, 197, 197, 197, 197, 236, 236, 293, 293, 294, 294, 310, 310, 327, 327, 376, 376, 388, 388, 483, 483, 1097, 1097, 1125, 1125, 1127, 1127, 1127, 1127, 1134, 1134, 1201, 1201, 1244, 1244, 1256, 1256, 1283, 1283, 1334, 1334, 2355, 2355, 2374, 2374, 2378, 2378, 2390, 2390, 2417, 2417, 2435, 2435, 2453, 2453, 2456, 2456], "q = (1/2, 1/2, 1/2)": [45, 45, 59, 59, 77, 77, 111, 111, 146, 146, 167, 167, 183, 183, 208, 208, 210, 210, 248, 248, 256, 256, 274, 274, 300, 300, 309, 309, 332, 332, 358, 358, 401, 401, 481, 481, 1091, 1091, 1123, 1123, 1128, 1128, 1131, 1131, 1135, 1135, 1190, 1190, 1241, 1241, 1258, 1258, 1284, 1284, 1332, 1332, 2351, 2351, 2376, 2376, 2381, 2381, 2397, 2397, 2417, 2417, 2426, 2426, 2440, 2440, 2470, 2470], "q = (1/2, 1/2, 0)": [49, 53, 56, 59, 68, 84, 105, 130, 137, 146, 161, 171, 175, 183, 195, 197, 220, 235, 236, 241, 252, 263, 274, 282, 300, 300, 307, 315, 329, 331, 350, 359, 389, 416, 468, 494, 1091, 1091, 1122, 1125, 1128, 1128, 1130, 1132, 1134, 1134, 1187, 1193, 1241, 1241, 1256, 1260, 1284, 1284, 1332, 1333, 2351, 2351, 2375, 2376, 2379, 2382, 2397, 2397, 2409, 2419, 2423, 2428, 2434, 2447, 2467, 2473]}, "dispersion_cm-1": {"(ζ, 0, 0)": {"ζ = 0": [-59, -50, 0, 0, 0, 60, 64, 65, 95, 118, 124, 139, 153, 156, 160, 178, 182, 193, 207, 226, 249, 272, 288, 295, 297, 298, 304, 318, 322, 330, 355, 363, 366, 409, 469, 495, 1095, 1097, 1124, 1124, 1125, 1127, 1127, 1134, 1134, 1137, 1194, 1202, 1244, 1244, 1254, 1257, 1283, 1284, 1333, 1334, 2354, 2356, 2374, 2377, 2379, 2387, 2389, 2392, 2408, 2416, 2424, 2438, 2439, 2456, 2457, 2467], "ζ = 1/2*": [49, 53, 54, 60, 68, 85, 105, 130, 135, 147, 162, 166, 180, 182, 192, 202, 219, 234, 237, 239, 252, 263, 276, 282, 300, 300, 307, 315, 329, 331, 350, 359, 389, 416, 468, 494, 1091, 1091, 1122, 1125, 1127, 1128, 1130, 1132, 1134, 1134, 1187, 1193, 1241, 1241, 1256, 1260, 1284, 1284, 1332, 1333, 2351, 2351, 2375, 2376, 2380, 2382, 2397, 2397, 2409, 2419, 2423, 2429, 2434, 2447, 2467, 2473], "ζ = 1": [-77, -39, 37, 54, 55, 56, 66, 69, 109, 110, 137, 138, 144, 147, 157, 165, 176, 187, 193, 202, 244, 261, 284, 292, 292, 296, 297, 322, 327, 331, 360, 365, 382, 409, 469, 496, 1095, 1097, 1123, 1125, 1126, 1127, 1129, 1129, 1135, 1136, 1194, 1203, 1244, 1244, 1254, 1257, 1283, 1283, 1333, 1334, 2354, 2357, 2374, 2374, 2377, 2377, 2397, 2397, 2410, 2416, 2431, 2438, 2443, 2456, 2456, 2456]}, "(0, ζ, 0)": {"ζ = 0": [-69, -59, 0, 0, 0, 60, 64, 65, 95, 118, 138, 139, 144, 153, 160, 178, 183, 193, 197, 217, 226, 260, 272, 292, 295, 297, 302, 322, 328, 329, 355, 366, 388, 409, 469, 496, 1095, 1097, 1124, 1124, 1125, 1127, 1129, 1132, 1134, 1136, 1194, 1204, 1244, 1244, 1254, 1257, 1283, 1283, 1333, 1334, 2354, 2356, 2374, 2374, 2377, 2379, 2392, 2403, 2408, 2416, 2433, 2439, 2440, 2456, 2456, 2457], "ζ = 1/2*": [-72, -51, 25, 34, 40, 60, 61, 69, 101, 124, 127, 138, 139, 157, 168, 171, 174, 188, 199, 204, 236, 261, 279, 292, 294, 297, 298, 322, 327, 330, 357, 365, 385, 409, 469, 496, 1095, 1097, 1123, 1125, 1126, 1126, 1130, 1130, 1135, 1136, 1194, 1203, 1244, 1244, 1254, 1257, 1283, 1283, 1333, 1334, 2354, 2357, 2374, 2375, 2377, 2378, 2393, 2401, 2409, 2416, 2432, 2438, 2442, 2456, 2456, 2456], "ζ = 1": [-77, -39, 37, 54, 55, 56, 66, 69, 109, 110, 137, 138, 144, 147, 157, 165, 176, 187, 193, 202, 244, 261, 284, 292, 292, 296, 297, 322, 327, 331, 360, 365, 382, 409, 469, 496, 1095, 1097, 1123, 1125, 1126, 1127, 1129, 1129, 1135, 1136, 1194, 1203, 1244, 1244, 1254, 1257, 1283, 1283, 1333, 1334, 2354, 2357, 2374, 2374, 2377, 2377, 2397, 2397, 2410, 2416, 2431, 2438, 2443, 2456, 2456, 2456]}, "(0, 0, ζ)": {"ζ = 0": [-69, -59, 0, 0, 0, 60, 64, 66, 115, 118, 118, 138, 139, 153, 161, 178, 182, 193, 197, 207, 242, 249, 283, 292, 297, 298, 307, 318, 322, 329, 363, 366, 388, 409, 471, 495, 1096, 1097, 1124, 1124, 1127, 1127, 1128, 1129, 1134, 1135, 1199, 1202, 1244, 1244, 1254, 1257, 1283, 1283, 1333, 1334, 2354, 2357, 2374, 2374, 2378, 2379, 2387, 2392, 2411, 2424, 2430, 2438, 2450, 2456, 2456, 2457], "ζ = 1/4*": [-65, -59, 24, 32, 40, 59, 60, 63, 114, 120, 123, 138, 139, 155, 166, 171, 172, 196, 197, 210, 240, 241, 287, 292, 295, 297, 308, 315, 324, 329, 367, 372, 384, 403, 474, 492, 1096, 1097, 1124, 1125, 1127, 1127, 1128, 1128, 1134, 1135, 1199, 1202, 1244, 1244, 1254, 1257, 1283, 1283, 1333, 1334, 2354, 2356, 2374, 2374, 2378, 2379, 2388, 2392, 2412, 2422, 2432, 2437, 2450, 2455, 2456, 2456], "ζ = 1/2": [-60, -60, 44, 44, 53, 53, 59, 59, 120, 120, 138, 138, 143, 143, 159, 159, 197, 197, 197, 197, 236, 236, 293, 293, 294, 294, 310, 310, 327, 327, 376, 376, 388, 388, 483, 483, 1097, 1097, 1125, 1125, 1127, 1127, 1127, 1127, 1134, 1134, 1201, 1201, 1244, 1244, 1256, 1256, 1283, 1283, 1334, 1334, 2355, 2355, 2374, 2374, 2378, 2378, 2390, 2390, 2417, 2417, 2435, 2435, 2453, 2453, 2456, 2456]}}, "density_of_states": {"bin_width_cm-1": 200, "percent_of_modes": [23, 23, 4, 0, 0, 16, 11, 0, 0, 0, 0, 11, 11], "percent_imaginary": 0.7}, "mean_frequency_cm-1": null, "zero_point_energy_meV_per_atom": null, "vibrational_entropy_J_per_K_mol_atoms": null, "isochoric_heat_capacity_J_per_K_mol_atoms": null}, "ground_state": {"method": "r²SCAN", "program": "our DFT code", "energy_above_hull_meV_per_atom": 9, "magnetic_order": "none"}, "notes_on_the_results": {"notes": ["There are imaginary modes at 4 of the 12 wavevectors that were calculated. The lowest calculated mode is 77i cm⁻¹ at the zone-boundary point q = (1, 0, 0) ≡ (0, 1, 0). It has 68% of its kinetic energy on H and 31% on Li. H moves furthest. So the crystal would distort at 0 K, unless zero-point motion prevents it. Heat can make such a structure stable, which harmonic phonons can't show.", "The sums over the modes don't count as values, since they need every mode to be real. With every imaginary mode, which is 0.7% of all, taken as a real one of the same size, the sums over the zone give a mean frequency of 978 cm⁻¹, a zero-point energy of 181.8 meV per atom, and at 298 K an entropy of 15.0 and a heat capacity of 11.9 J/(K·mol of atoms). The lowest gap in the spectrum runs from 332 to 350 cm⁻¹.", "The remaining notes are on the crystal's structure and ground state.", "The crystal lies 9 meV per atom above another structure of this formula, one built by analogy with a form of KLiB₂H₈, in space group Pnma."]}, "run_times": {"this_property": ["Our DFT code, r²SCAN single point, 45 runs (24 atoms, 48 k-points): 12 to 20 s each on 4 vCPUs (AMD EPYC), summing to 10 min.", "Our DFT code, r²SCAN single point, 303 runs: from 6 s (48 atoms, 24 k-points) to 94 s (144 atoms, 2×2×2 k-mesh) on 16 vCPUs, summing to 92 min.", "Our DFT code, r²SCAN DFPT permittivity and Born charges with their ground state (24 atoms, 45 k-points, further k-points of its own for the field's response): 12 s on 16 vCPUs (AMD EPYC).", "phonopy, phonon spectrum and thermal properties from given force constants (24 atoms): 7 s on 4 vCPUs (AMD EPYC).", "phonopy, phonon density of states from given force constants (24 atoms): 4 s on 4 vCPUs (AMD EPYC).", "phonopy, phonon dispersion from given force constants (24 atoms): 2 s on 4 vCPUs (AMD EPYC).", "Together these used 25 vCPU-hours."]}}